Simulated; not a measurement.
{"formula": "CsSH", "space_group": "I4/m", "property": "phonon spectrum", "method": {"name": "harmonic phonons by finite displacements in r²SCAN+rVV10", "program": "Our DFT code for the forces and phonopy 4.13 for the interpolation, with our own scripts for the force constants and sums", "known_error": "In our tests of r²SCAN on insulators without moments, the highest optical frequency at Γ, without any longitudinal shift, was typically 1.3% from the measured one (91 crystals) and the entropy at 298 K 1.2% (62), with nine in ten within about 6 and 4%, but one soft polar mode was 30% too low."}, "notes": ["The force constants are from frozen waves at 7 distinct wavevectors, on a superlattice that is at least 16 Å across.", "The LO–TO splitting is from Born charges and ε∞ found by perturbation theory in our DFT code with r²SCAN.", "The sums over the modes are given whether or not the crystal survives to each temperature, and leave out anharmonicity and thermal expansion.", "An instability between the calculated wavevectors could be missed, as could a weak one to a uniform strain.", "The Debye temperature is that of a Debye spectrum with the same mean frequency, and can lie far from the usual one, which rests on the sound waves.", "The dispersion's lines are in the reciprocal axes of the conventional cell, and run from Γ up to the wave that doubles the primitive cell. A point with * is interpolated, which is least sure for the lowest branches, and can make a real mode imaginary. At ζ = 0 the longitudinal modes have their shift for that direction.", "Wavevectors q are in the reciprocal axes of the conventional cell.", "The remaining notes are on the crystal's structure and ground state.", "The gap in r²SCAN+rVV10 is typically 20 to 30% too narrow, by our tests."], "caution": "The crystal's structure or ground state is in some doubt; see the notes after the results.", "values": {"has_imaginary_modes": false, "highest_frequency_cm-1": 2511, "optical_frequencies_at_gamma_cm-1": [41, 41, 48, 50, 54, 61, 61, 62, 62, 89, 89, 100, 100, 100, 112, 129, 129, 133, 134, 134, 134, 440, 496, 496, 514, 514, 535, 539, 581, 2493, 2503, 2503, 2509], "frequencies_at_zone_boundary_cm-1": {"q = (1/2, 0, 1/2)": [35, 36, 41, 43, 48, 54, 54, 55, 63, 65, 66, 68, 94, 98, 106, 112, 117, 120, 123, 128, 136, 139, 141, 145, 445, 488, 507, 517, 518, 520, 525, 554, 2493, 2502, 2505, 2508], "q = (1/2, 1/2, 0)": [41, 41, 45, 46, 54, 54, 55, 55, 56, 60, 65, 65, 106, 106, 107, 107, 109, 115, 130, 133, 133, 134, 142, 144, 456, 497, 505, 511, 512, 524, 527, 543, 2493, 2501, 2505, 2510], "q = (0, 0, 1)": [41, 41, 44, 44, 49, 49, 54, 62, 62, 77, 77, 82, 97, 98, 98, 98, 106, 106, 131, 137, 137, 150, 151, 153, 438, 493, 493, 508, 513, 516, 516, 554, 2494, 2504, 2504, 2507]}, "dispersion_cm-1": {"(ζ, 0, 0)": {"ζ = 0": [0, 0, 0, 41, 41, 48, 50, 55, 61, 61, 62, 62, 89, 89, 100, 100, 112, 129, 129, 129, 133, 134, 134, 155, 440, 496, 497, 514, 514, 535, 539, 581, 2493, 2503, 2509, 2509], "ζ = 1/2": [29, 34, 42, 48, 52, 53, 56, 56, 57, 62, 66, 68, 92, 99, 103, 107, 109, 116, 130, 131, 135, 137, 141, 155, 445, 488, 509, 511, 513, 524, 527, 554, 2493, 2502, 2506, 2509], "ζ = 1": [41, 41, 44, 44, 49, 49, 54, 62, 62, 77, 77, 82, 97, 98, 98, 98, 106, 106, 131, 137, 137, 150, 151, 153, 438, 493, 493, 508, 513, 516, 516, 554, 2494, 2504, 2504, 2507]}, "(ζ, ζ, 0)": {"ζ = 0": [0, 0, 0, 41, 41, 48, 50, 55, 61, 61, 62, 62, 89, 89, 100, 100, 112, 129, 129, 129, 133, 134, 134, 155, 440, 496, 497, 514, 514, 535, 539, 581, 2493, 2503, 2509, 2509], "ζ = 1/4*": [24, 27, 39, 45, 45, 47, 53, 57, 59, 60, 60, 66, 97, 97, 102, 106, 110, 124, 131, 131, 131, 133, 136, 152, 446, 496, 500, 513, 513, 529, 533, 564, 2493, 2502, 2506, 2511], "ζ = 1/2": [41, 41, 45, 46, 54, 54, 55, 55, 56, 60, 65, 65, 106, 106, 107, 107, 109, 115, 130, 133, 133, 134, 142, 144, 456, 497, 505, 511, 512, 524, 527, 543, 2493, 2501, 2505, 2510]}, "(0, 0, ζ)": {"ζ = 0": [0, 0, 0, 41, 41, 48, 50, 55, 61, 61, 62, 62, 89, 89, 100, 100, 100, 129, 129, 133, 134, 134, 134, 163, 440, 496, 496, 514, 514, 535, 539, 581, 2493, 2503, 2503, 2509], "ζ = 1/2": [30, 30, 41, 41, 48, 52, 55, 57, 62, 62, 70, 70, 93, 94, 99, 99, 119, 119, 119, 135, 135, 141, 143, 157, 439, 494, 494, 515, 515, 521, 526, 567, 2494, 2503, 2503, 2508], "ζ = 1": [41, 41, 44, 44, 49, 49, 54, 62, 62, 77, 77, 82, 97, 98, 98, 98, 106, 106, 131, 137, 137, 150, 151, 153, 438, 493, 493, 508, 513, 516, 516, 554, 2494, 2504, 2504, 2507]}}, "density_of_states": {"bin_width_cm-1": 200, "percent_of_modes": [67, 0, 22, 0, 0, 0, 0, 0, 0, 0, 0, 0, 11]}, "mean_frequency_cm-1": 449, "mean_frequency_by_element_cm-1": {"Cs": 56, "H": 1146, "S": 145}, "debye_temperature_of_the_mean_frequency_K": 862, "widest_gap_cm-1": 1912, "branch_groups": [{"branches": 12, "range_cm-1": [0, 82], "kinetic_energy_percent": {"Cs": 95}}, {"branches": 12, "range_cm-1": [89, 163], "kinetic_energy_percent": {"S": 93}}, {"branches": 1, "range_cm-1": [438, 456], "kinetic_energy_percent": {"H": 99}}, {"branches": 7, "range_cm-1": [488, 581], "kinetic_energy_percent": {"H": 99}}, {"branches": 1, "range_cm-1": [2493, 2494], "kinetic_energy_percent": {"H": 97}}, {"branches": 3, "range_cm-1": [2501, 2511], "kinetic_energy_percent": {"H": 97}}], "zero_point_energy_meV_per_atom": 83.5, "vibrational_free_energy_meV_per_atom": {"50 K": 82, "100 K": 76, "200 K": 53, "298 K": 21, "600 K": -113, "1000 K": -343}, "vibrational_entropy_J_per_K_mol_atoms": {"50 K": 7.2, "100 K": 15.9, "200 K": 27.2, "298 K": 34.8, "600 K": 49.4, "1000 K": 60.8}, "isochoric_heat_capacity_J_per_K_mol_atoms": {"50 K": 10.2, "100 K": 14.6, "200 K": 18.0, "298 K": 19.8, "600 K": 21.7, "1000 K": 22.9}, "isochoric_specific_heat_at_298_K_J_per_g_K": 0.357, "mean_on_site_force_constant_N_per_m": {"Cs": 29, "H": 130, "S": 154}, "rms_displacement_along_one_axis_at_298_K_Å": {"Cs": 0.155, "H": 0.212, "S": 0.153}, "rms_displacement_along_one_axis_at_0_K_Å": {"Cs": 0.05, "H": 0.163, "S": 0.069}, "rms_displacement_by_axis_at_298_K_Å": {"Cs": {"c": 0.155, "perpendicular to c": 0.155}, "H": {"c": 0.222, "perpendicular to c": 0.207}, "S": {"c": 0.15, "perpendicular to c": 0.154}}}, "structure": {"cell": {"a": 8.164, "c": 9.072}, "sites": [["Cs", "4d", 0, 0.5, 0.25], ["Cs", "4e", 0, 0, 0.2317], ["H", "8h", 0.2592, 0.418, 0], ["S", "8h", 0.2519, 0.7415, 0]], "relaxed_in": "r²SCAN+rVV10", "starting_structure": "a calculated one from the Materials Project"}, "ground_state": {"method": "r²SCAN+rVV10", "program": "our DFT code", "energy_above_hull_meV_per_atom": 0, "magnetic_order": "none"}, "notes_on_the_results": {"notes": ["The optical frequencies at Γ are without the shift of the longitudinal modes, which takes none above the highest.", "The zone's boundary is listed only where a wave doubles the cell. The softest mode there has 94% of its kinetic energy on Cs, and moves the atoms mostly perpendicular to c. Cs moves furthest.", "The remaining notes are on the crystal's structure and ground state.", "Only estimates put some other structures of this formula higher, so one may still be lower. They rest partly on a stored DFT result in VASP's r²SCAN, shifted by a fit to the scale of our DFT code's r²SCAN+rVV10, and partly on a structure that a learned potential relaxed, and DFT didn't."]}, "run_times": {"this_property": ["Our DFT code, r²SCAN+rVV10 single point, 13 runs (12 atoms, 32 k-points): 10 to 15 s each on 4 vCPUs (AMD EPYC), summing to 3.0 min.", "Our DFT code, r²SCAN+rVV10 single point, 57 runs: from 6 s (24 atoms, 16 k-points) to 16 s (48 atoms, 8 k-points) on 16 vCPUs (AMD EPYC), summing to 10 min.", "Our DFT code, r²SCAN DFPT permittivity and Born charges with their ground state (12 atoms, 3×3×3 k-mesh, further k-points of its own for the field's response): 9 s on 16 vCPUs (AMD EPYC).", "phonopy, phonon spectrum and thermal properties from given force constants (12 atoms): 4 s on 4 vCPUs (Intel Xeon).", "phonopy, phonon density of states from given force constants (12 atoms): 2 s on 4 vCPUs (Intel Xeon).", "phonopy, phonon dispersion from given force constants (12 atoms): 1 s on 4 vCPUs (Intel Xeon).", "Together these used 3.0 vCPU-hours."]}}